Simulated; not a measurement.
{"formula": "ScSnF5", "space_group": "C2/c", "property": "relaxed structure and formation energy", "method": {"name": "r²SCAN", "program": "dft", "known_error": "On oxides and halides in our tests, it missed measured formation enthalpies by 0.07 eV per atom and volumes by 1% on average. Its competing phases and elements may have used any of our builds. Put on one zero, their energies agreed within 0.13 meV per atom in nine of ten, but about one magnetic run in fifty ended in another state."}, "notes": ["The values with spin–orbit coupling rest on a further run, with no atom moved. All the others leave it out.", "The hull is built from a list of measured and predicted phases of these elements, in the same method. Most of those were relaxed by a learned potential and then loosely by DFT, which in a few left the potential's cell as it was.", "In our tests the cohesive energies of 22 transition metals missed by 0.4 eV per atom on average, and a compound carries its elements' errors in proportion.", "A label such as F1 counts that element's sites, in the structure's order.", "The formation energy is relative to hcp Sc (ferromagnetic in r²SCAN, unlike the real metal; the moments lower that metal by about 40 meV per Sc atom), grey Sn and F₂ molecules.", "Our list of phases has no other structure of this formula, so none was compared.", "The gap of a halide in r²SCAN is typically 25 to 35% too narrow, by our tests."], "caution": "Some of these results are doubtful; see the notes after them.", "structure": {"cell": {"a": 8.151, "b": 7.358, "c": 7.788, "beta": 105.13}, "sites": [["Sc", "4a", 0, 0, 0], ["Sn", "4e", 0, 0.5266, 0.25], ["F", "4e", 0, 0.0774, 0.25], ["F", "8f", 0.0662, 0.2558, 0.6008], ["F", "8f", 0.2442, 0.0683, 0.0531]], "relaxed_in": "r²SCAN", "before_relaxation": {"source": "a calculated one from the Alexandria database", "space_group": "C2/c", "cell": {"a": 9.258, "b": 7.169, "c": 8.047, "beta": 112.82}, "sites": [["Sc", "4a", 0, 0, 0], ["Sn", "4e", 0, 0.4962, 0.25], ["F", "4e", 0, 0.064, 0.25], ["F", "8f", 0.0235, 0.2798, 0.5703], ["F", "8f", 0.2326, 0.0339, 0.0986]]}}, "values": {"formation_energy_eV_per_atom": -3.428, "energy_above_hull_meV_per_atom": 35, "cohesive_energy_eV_per_atom": 5.1, "band_gap_eV": 4.02, "gap_is_direct": false, "least_direct_gap_eV": 4.06, "density_g_per_cm3": 3.81, "volume_Å3_per_atom": 16.1, "magnetic_order": "none", "formation_energy_with_spin_orbit_eV_per_atom": -3.423, "band_gap_with_spin_orbit_eV": 4.0, "least_direct_gap_with_spin_orbit_eV": 4.03, "dimensions_of_bonding": 3, "is_polar": false, "nearest_neighbours_Å": {"Sc–F": 1.99, "Sn–F": 2.13}, "neighbours": {"Sc": "6 F (2 at 1.99, 2 at 2.03 and 2 at 2.06 Å) [ScF₆ octahedron]", "Sn": "4 F (2 at 2.13 and 2 at 2.26 Å) [SnF₄, all to one side, with angles of 81, 82, 87 and 164°]", "F1": "2 Sc at 2.03 Å (147° apart)", "F2": "1 Sc at 2.06 Å and 1 Sn at 2.13 Å (Sc–F–Sn 145°)", "F3": "1 Sc at 1.99 Å and 1 Sn at 2.26 Å (Sc–F–Sn 143°)"}, "shortest_distances_of_other_pairs_Å": {"Sc–Sc": 3.89, "Sn–Sn": 3.91, "Sc–Sn": 3.99}, "lowest_mixture_of_other_formulas": [{"formula": "ScF3", "space_group": "Pm-3m", "share_of_atoms": 0.571, "formation_energy_eV_per_atom": -4.256, "structure_is_from": "the Materials Project"}, {"formula": "SnF2", "space_group": "Pbcn", "share_of_atoms": 0.429, "formation_energy_eV_per_atom": -2.406, "structure_is_from": "our own calculations"}], "energy_above_that_mixture_meV_per_atom": 35}, "notes_on_the_results": {"notes": ["DFT reaches this structure both by itself and after a learned potential has taken the relaxation's first steps. No distortion of lower symmetry was looked for, except any that an order of spins or orbitals brings, so the crystal may be unstable against one.", "The crystal's relaxation moved far from the starting structure.", "Through its 6 F, Sc shares corners with 2 Sc (Sc–F–Sc 147°) and 4 Sn. Through its 4 F, Sn shares corners with 4 Sc.", "The SnF₂ in the mixture lies 4 meV per atom below a measured form, which is in space group C2/c (COD 1523455).", "No moments survive from a start with parallel spins.", "The band gap is indirect, from Γ to the zone-boundary point k = (1, 0, 0). The least direct gap lies at the zone-boundary point k = (1, 0, 0). Here k is in the reciprocal axes of the conventional cell."]}, "run_times": {"relaxation_and_ground_state": ["The learned potential PET-MAD, first guess at the structure, which DFT may not use (14 atoms): 15 s on 4 vCPUs (AMD EPYC).", "r²SCAN single point, 3 runs (14 atoms): from 7 s (30 k-points) to 12 s (45 k-points, spin-polarised) on 4 vCPUs (AMD EPYC), summing to 30 s.", "r²SCAN single point (14 atoms, 192 k-points): 6 s on 16 vCPUs (AMD EPYC).", "r²SCAN relaxation (14 atoms, 45 k-points, 8 steps): 10 s on 16 vCPUs (AMD EPYC).", "r²SCAN relaxation, 2 runs (14 atoms, 30 k-points): 8 s (2 steps) and 15 s (8 steps) on 4 vCPUs (AMD EPYC).", "r²SCAN single point with band energies (14 atoms, 45 k-points, bands at 89 k-points): 7 s on 16 vCPUs (AMD EPYC).", "r²SCAN single point with band energies (14 atoms, 45 k-points, bands at 10 k-points): 8 s on 4 vCPUs (AMD EPYC).", "r²SCAN+SOC single point with band energies (14 atoms, 30 k-points, bands at 10 k-points): 7 s on 16 vCPUs (AMD EPYC).", "Together these used 13 vCPU-minutes."]}}